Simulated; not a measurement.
{"fragment": "C", "formula": "C", "covered_by": "Si*, 18 in the cell, or 15.4 a nm²", "face": "CoSi(100)", "about": "Part of a network of reactions for the thermal atomic layer deposition of CoSi on itself. The slab was cut from the crystal at rev-vdW-DF2's lattice (a = 4.419 Å), and is 7.5 Å thick, with its lowest 50% of atoms held and Co and Si outermost. In rev-vdW-DF2 it had the lowest surface energy, by only 1 to 3%, of 29 endings of 6 low-index faces that aren't polar, each in its smallest cell, at chemical potentials midway between those of the film's equilibria with its two neighbouring solids. In rev-vdW-DF2's tests of this slab with Cl, CO and an adatom, a finer k-mesh than the energies' moved an energy of adsorption by up to 0.008 eV (0.5%), a wider cell (where the site was the same) by 0.005 eV (0.3%), and more held layers by 0.01 eV (0.7%), where the percentages are of those energies' mean size. The clean slab has no moment in rev-vdW-DF2, but r²SCAN+rVV10 has a magnetic state that is 20 meV an atom lower, which isn't used.", "method": "Plane-wave PAW DFT in our DFT code. rev-vdW-DF2 made the structures and vibrations, from starts that learned potentials proposed, and r²SCAN+rVV10, optB88-vdW and RPBE are single points on those structures. optB88-vdW is close kin to rev-vdW-DF2, so their agreement shows little. RPBE has no dispersion, so it binds large fragments too weakly, to the slab and to each other. A star marks what is adsorbed. Energies are electronic, with no zero-point energy unless they say so. PET-MAD ran with D3 dispersion. The slab is Co48Si48, with its lowest 48 atoms held, in a cell of 1.17 nm² by 22.5 Å, with a dipole correction. Its k-mesh is 2×2 shifted for structures and 3×3 for energies, which are extrapolated from a Gaussian smearing of 0.2 eV. Each energy had a search for lower electronic states. rev-vdW-DF2's also tested for a magnet, and the other methods have spin only where it found one. In a bond or a structure the slab's atoms are marked (s) and the layer's (l), and z is from the slab's highest atom under the layer alone. Atoms count as bonded within 1.22 times the sum of their covalent radii plus 0.1 Å, and hollows of different stacking aren't told apart. Wavenumbers are with the slab held still, so by the reduced mass the stretch of a bond to one of its atoms is too low, by up to about half where that atom is much the lighter. The layer is held still too, so the stretch of a heavy atom's bond to one of its light atoms can be several times too low. The layer serves as the surface. Its atoms stay near their places in the lowest arrangement found in which all touch the slab, and none of the slab's moves by over about 1.8 Å. Each energy is taken against that layer alone. Whatever the equation names is added to the whole layer. Whether such a layer would form, or last at a process's temperature, isn't tested here.", "the_layer_alone_in_rev-vdW-DF2": {"copies_by_their_bonds": {"Si to 1 Co and 1 Si": 10, "Si to 1 Co and 2 Si": 2, "Si to 2 Co and 2 Si": 2, "Si to 2 Co and 3 Si": 2, "Si to 2 Co and 1 Si": 1, "Si to 1 Co": 1}, "contacts_of_bonding_length_between_copies": {"Si–Si": 27}}, "known_errors": ["Against 9 binding energies of H, O and small molecules on Ru, Rh and Ir, derived from measurements, the mean absolute error was 0.33 eV (29% of the mean size) in rev-vdW-DF2, 0.49 (43%) in r²SCAN+rVV10, 0.33 (29%) in optB88-vdW and 0.29 (25%) in RPBE. In rev-vdW-DF2, all of them were too strong. RPBE's error is mostly that of NH₃ and two alkanes, which it binds too weakly or not at all. In rev-vdW-DF2, 7 differences between them of over 0.2 eV (0.61 on average) were 25% off, and 100% had the right sign. So rev-vdW-DF2 missed our pass mark (0.2 eV and 25%, with differences under 50% off and 85% right in sign). Trends between faces are barely tested. No measured case had a halogen, a precursor or a large ligand, or was on Mo or a compound.", "That check is of clean faces. Among spectators only two values were checked, water's binding among O on Ru and CO's barrier to burning among O on Rh (with 0.44 of a layer, against the measured 0.5), and the mean absolute error was 0.18 eV (20% of the mean size) in rev-vdW-DF2, 0.33 (37%) in r²SCAN+rVV10, 0.18 (21%) in optB88-vdW and 0.27 (30%) in RPBE. These are too few for a pass.", "A lower arrangement may exist. A fragment that is no step's reactant has seldom had such a start.", "Of 161 random states and tops on covered faces, a search twice as long from another seed found one lower by over 0.1 eV for 29 (18%), by 1.12 eV at most, and only a higher one for 25. It found one for 1 of the 2 that had none.", "In 14 random cases with no spin in the narrower cells, VASP's r²SCAN+rVV10 gave the saddles' heights over their two ends within 0.008 eV of this program's on average (1.0% of their mean size), and 0.04 eV at worst."], "search": "The learned potential PET-MAD relaxed 32 starts. Another learned potential relaxed the lowest again, with more starts. DFT relaxed 4 of the proposed structures.", "reaction": "CH4(g) → C* + 2 H2(g)", "its_energy_eV": {"covered": {"rev-vdW-DF2": 1.46, "r²SCAN+rVV10": 1.55, "optB88-vdW": 1.42, "RPBE": 1.89, "range": "0.47 eV, 30% of their mean size (0.13 eV without RPBE)", "signs": "agree"}, "clean": {"rev-vdW-DF2": 2.56, "r²SCAN+rVV10": 2.78, "optB88-vdW": 2.52, "RPBE": 3.09}}, "rise_from_the_clean_face_eV": {"rev-vdW-DF2": -1.1, "r²SCAN+rVV10": -1.23, "optB88-vdW": -1.1, "RPBE": -1.19, "range": "0.13 eV, 11% of their mean size (0.13 eV without RPBE)", "signs": "agree"}, "in_rev-vdW-DF2": {"bonded": "C to 4 Si", "bonded_on_the_clean_face": "C to 3 Co and 2 Si", "bonds_to_the_slab_Å": {"C1–Si(l)": [1.84, 1.85, 1.88], "C1–Si(s)": [1.99]}, "bader_charge_e": -2.63, "work_function_eV": {"the_layer_alone": 4.58, "with_it": 4.54}, "wavenumbers_cm-1": "447 695 781", "structure_Å": "C1 0.00 0.00 1.73; Si(s) 0.54 0.37 -0.15; Si(l) 1.81 0.01 2.01; Si(l) -1.07 1.54 1.85; Si(l) -0.90 -1.52 1.15"}, "doubts": ["Some of these results are doubtful; see the notes after them."], "notes_on_the_results": {"doubts": ["C* moves distant atoms of the slab or the layer by up to 0.94 Å, so its energy may include a change of the face itself.", "C* on the clean face moves an atom of the slab by 0.83 Å, so it doesn't simply lie on the face as that was cut."]}, "run_times": ["a search for a fragment's layers with the learned potential PET-MAD (120 atoms): 4,148 s on 16 vCPUs (AMD EPYC).", "anneals by molecular dynamics, and relaxations with a learned potential, and not DFT (114 atoms): 152 s on one shared H100.", "relaxations with a learned potential, and not DFT, 2 runs (114 to 115 atoms): 2 to 6 s each on one shared H100.", "rev-vdW-DF2 relaxation of a slab in our DFT code, 9 runs (114 to 115 atoms): 81 to 204 s each on 16 vCPUs (AMD EPYC, Intel Xeon).", "rev-vdW-DF2 single point on a slab in our DFT code, with a search for lower electronic states, 3 runs (114 to 115 atoms): 47 to 589 s each on 16 vCPUs (AMD EPYC).", "a search for a fragment's poses with the learned potential PET-MAD (115 atoms): 227 s on 16 vCPUs (Intel Xeon).", "r²SCAN+rVV10 single point on a slab in our DFT code, with a search for lower electronic states, 2 runs (114 to 115 atoms): 259 to 327 s each on 16 vCPUs (AMD EPYC, Intel Xeon).", "optB88-vdW single point on a slab in our DFT code, with a search for lower electronic states, 2 runs (114 to 115 atoms): 76 to 113 s each on 16 vCPUs (AMD EPYC, Intel Xeon).", "RPBE single point on a slab in our DFT code, with a search for lower electronic states, 2 runs (114 to 115 atoms): 39 to 58 s each on 16 vCPUs (AMD EPYC).", "rev-vdW-DF2 force constants of an adsorbate by finite differences in our DFT code (115 atoms): 236 s on 16 vCPUs (Intel Xeon)."]}